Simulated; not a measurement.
{"formula": "Pd8CuIn2", "space_group": "C2/m", "property": "orbital make-up of the electronic states", "method": {"name": "r²SCAN, with Löwdin's projections of the states", "program": "our DFT code", "known_error": "In our tests on 61 crystals, our DFT code and VASP agreed within 0.05 eV on a centre and 1 point on a share nine times in ten, but another choice of orbitals often changes a share by 10 to 60% of itself, and typically moves a centre by 0.1 eV, or by 0.3 for an early metal's d and 0.7 for a metal's p."}, "notes": ["Our DFT code projects the states on free atoms' orbitals, made orthogonal by Löwdin's method, and our own script averages over energy, so counts and shares are approximate.", "A shell's centre is the mean energy of the middle 80% of its filled states, over all its element's atoms, and its marks are the means around their 10% and 90% points. Its count includes its share of the bonds, so a formally empty shell has one too.", "Energies are from the Fermi level, and states are counted down to −12 eV, or −17 for In 5s and In 5p. A shell may have gaps between its marks, so its centre is a mean and needn't be a level. Weight in a distant band can pull a mark far out, and the centre too.", "Densities of states are of both spins, and are converged to about 5%, except beside narrow peaks and in dips. Those at the Fermi level are averaged over about 0.1 eV, so beside a steep edge they take in its tail.", "The rest of the states lies in shells that aren't named, such as most elements' outer s, or in no orbital, as between the atoms. Most metals' empty p shells aren't projected on, so their neighbours' counts and shares take in part of that weight.", "These states are calculated without spin–orbit coupling, which would split In 5p."], "values": {"filled_shells": {"Pd 4d": {"electrons_per_atom": 9.4, "centre_eV": -2.56, "lower_mark_eV": -4.4, "upper_mark_eV": -0.7}, "Cu 3d": {"electrons_per_atom": 9.8, "centre_eV": -1.98, "lower_mark_eV": -3.5, "upper_mark_eV": -0.9}, "In 5s": {"electrons_per_atom": 1.0, "centre_eV": -6.42, "lower_mark_eV": -8.5, "upper_mark_eV": -1.9}, "In 5p": {"electrons_per_atom": 1.9, "centre_eV": -3.8, "lower_mark_eV": -6.5, "upper_mark_eV": -1.1}}, "states_at_the_fermi_level_per_eV_per_atom": 0.4, "mean_states_per_eV_per_atom_in_ranges_from_the_fermi_level": {"−1.5 to 0 eV": 1.49, "−0.3 to 0 eV": 0.56, "0 to 0.3 eV": 0.37, "0 to 1.5 eV": 0.33}, "shares_at_the_fermi_level_percent": {"Pd 4d": 65, "In 5p": 14, "Cu 3d": 3, "In 5s": 3, "the rest": 15}, "states_at_the_fermi_level_per_eV_per_atom_of_its_element": {"Pd 4d": 0.36, "Cu 3d": 0.14, "In 5s": 0.059, "In 5p": 0.3}}, "structure": {"cell": {"a": 13.966, "b": 4.094, "c": 6.24, "beta": 106.98}, "sites": [["Pd", "4i", 0.093, 0, 0.4468], ["Pd", "4i", 0.1719, 0, 0.91], ["Pd", "4i", 0.3592, 0, 0.8141], ["Pd", "4i", 0.462, 0, 0.2687], ["Cu", "2a", 0, 0, 0], ["In", "4i", 0.2801, 0, 0.3419]], "relaxed_in": "r²SCAN", "starting_structure": "a calculated one from the Alexandria database"}, "ground_state": {"method": "r²SCAN", "program": "our DFT code", "energy_above_hull_meV_per_atom": 62, "magnetic_order": "none"}, "notes_on_the_results": {"notes": ["Within 1.5 eV of the Fermi level the density of states, per eV and atom and averaged over about 0.1 eV, is highest (2.08) at −1.35 eV. Within 1.5 eV of the Fermi level it is lowest (0.30) at +1.20 eV."]}, "run_times": {"this_property": ["Our DFT code, r²SCAN single point with density of states (11 atoms, 486 k-points, 3,179-point k-mesh for the density of states): 74 s on 16 vCPUs (AMD EPYC)."]}}